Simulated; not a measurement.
{"formula": "NiRh2Ir2", "space_group": "Immm", "property": "magnetic ground state among collinear orders", "method": {"name": "r²SCAN", "program": "dft", "known_error": "On metals of V to Ni other than oxides and halides in our tests, it told rightly whether a magnet has a net moment or is an antiferromagnet in 82 of 96, made strong magnets' net moments 14% too large on average, and gave moments to 13 of 22 that have no magnetic order. Its competing phases and elements may have used any of our builds. Put on one zero, their energies agreed within 0.13 meV per atom in nine of ten, but about one magnetic run in fifty ended in another state."}, "notes": ["The moments are spins alone, and a site's is that within a sphere whose radius is about 0.4 of its atom's shortest bond.", "The values with spin–orbit coupling rest on a further run, with no atom moved and the spins started along c. All the others leave it out.", "The polarisation is averaged over about 0.1 eV.", "Moments that are too large can reverse the polarisation's sign, as they do in iron.", "In our tests r²SCAN made most magnetic metals' net moments too large, a few by over half. A weak moment can be several times too large, and even a large one may not be real."], "caution": "Some of these results are doubtful; see the notes after them.", "values": {"magnetic_order": "ferromagnetic", "kind_of_order_is_decided_in_this_method": false, "net_moment_μB_per_formula_unit": 0.42, "magnetisation_T": 0.074, "site_moments_μB": {"Ni": 0.3, "Ir": 0.07}, "spin_polarisation_at_fermi_level_percent": 0, "with_spin_orbit": {"sizes_of_spin_moments_μB": {"Ni": 0.27}, "net_spin_moment_μB_per_formula_unit": 0.41}, "without_it_on_the_same_k_points": {"sizes_of_spin_moments_μB": {"Ni": 0.36}, "net_spin_moment_μB_per_formula_unit": 0.51}, "list_of_orders": [{"order": "spins opposed in all of the Ni–Ni pairs at 2.68 Å", "energy_meV_per_magnetic_atom": -0.6}, {"order": "parallel spins", "energy_meV_per_magnetic_atom": 0}, {"order": "no moments", "energy_meV_per_magnetic_atom": 0.3}]}, "structure": {"cell": {"a": 2.683, "b": 3.737, "c": 13.295}, "sites": [["Ni", "2a", 0, 0, 0], ["Rh", "4i", 0, 0, 0.1972], ["Ir", "4i", 0, 0, 0.4038]], "relaxed_in": "r²SCAN", "starting_structure": "a calculated one from the Alexandria database"}, "ground_state": {"method": "r²SCAN", "program": "dft", "energy_above_hull_meV_per_atom": 32}, "notes_on_the_results": {"notes": ["By their coarse meshes of k-points, the list's energies can be several meV off.", "The magnetic order is undecided, since the lowest states are too close to rank with confidence. One of them has opposed spins and no net moment, and the values are for another. DFT often gives a metal weak moments that the real one lacks, so this one's may not be real.", "This is the lowest state found from six collinear starts. The list's distances and energies, per Ni, are from rougher runs with fewer k-points, on the structure relaxed from parallel spins. With the two compared states relaxed and with the full k-points, the best other state lies 0.1 meV per Ni higher."]}}